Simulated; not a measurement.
{"fragment": "CH2CHCHCHO", "formula": "C4H5O", "face": "Rh(211)", "about": "Part of a network of reactions for the thermal atomic layer deposition of Rh on itself. The slab was cut from the crystal at rev-vdW-DF2's lattice (a = 3.811 Å), and is 8.4 Å thick, with its lowest 50% of atoms held. It has (111) terraces three atoms wide, between (100) steps. In rev-vdW-DF2's tests of this slab with Cl, CO and an adatom, a finer k-mesh than the energies' moved an energy of adsorption by up to 0.02 eV (1.3%), a wider cell (where the site was the same) by 0.006 eV (0.4%), and more held layers by 0.03 eV (1.7%), where the percentages are of those energies' mean size. The clean slab has no moment in rev-vdW-DF2, but r²SCAN+rVV10 has a magnetic state that is 2 meV an atom lower, which isn't used.", "method": "Plane-wave PAW DFT. rev-vdW-DF2 made the structures and vibrations, from starts that learned potentials proposed, and r²SCAN+rVV10, optB88-vdW and RPBE are single points on those structures. optB88-vdW is close kin to rev-vdW-DF2, so their agreement shows little, and RPBE has no dispersion, so it binds large fragments too weakly. A star marks what is adsorbed. Each fragment is alone in its cell on a clean face, where a film that grows is crowded and rough. Energies are electronic, with no zero-point energy unless they say so. The slab is Rh72, with its lowest 36 atoms held, in a cell of 1.07 nm² by 25 Å, with a dipole correction. Its k-mesh is 2×2 shifted for structures and 3×3 for energies, which are extrapolated from a Gaussian smearing of 0.2 eV. Each energy had a search for lower electronic states. rev-vdW-DF2's also tested for a magnet, and the other methods have spin only where it found one. Free molecules and solids were relaxed in rev-vdW-DF2 too, in cells and meshes of their own, and each method has one cutoff for them and the slab. Atoms count as bonded within 1.22 times the sum of their covalent radii plus 0.1 Å, and hollows of different stacking aren't told apart. Wavenumbers are with the slab held still, so by the reduced mass the stretch of a bond to one of its atoms is too low, by up to about half where that atom is much the lighter.", "search": "The learned potential PET-MAD relaxed 112 starts, which were made by docking it at random sites. It then tried 96 changes to the lowest. Another learned potential relaxed 144 more starts. DFT relaxed 5 of the proposed structures.", "known_errors": ["Against 9 binding energies of H, O and small molecules on Ru, Rh and Ir, derived from measurements, the mean absolute error was 0.33 eV (29% of the mean size) in rev-vdW-DF2, 0.49 (43%) in r²SCAN+rVV10, 0.33 (29%) in optB88-vdW and 0.29 (25%) in RPBE. In rev-vdW-DF2, all of them were too strong. RPBE's error is mostly that of NH₃ and two alkanes, which it binds too weakly or not at all. In rev-vdW-DF2, 7 differences between them of over 0.2 eV (0.61 on average) were 25% off, and 100% had the right sign. So rev-vdW-DF2 missed our pass mark (0.2 eV and 25%, with differences under 50% off and 85% right in sign). Trends between faces are barely tested. No measured case had a halogen, a precursor or a large ligand, or was on Mo or a compound.", "A random 75 early fragments were searched again, about three times as hard and from another seed. In rev-vdW-DF2 that found a state over 0.1 eV lower (3% of a mean formation energy) in 6 of them, by at most 0.8 eV. The larger ones among them had had about 50 to 65 starts on PET-MAD, where later ones have 112."], "first_starts_that_became_something_else_on_PET-MAD": {"CH2CHCHCO* + H*": 1}, "formation_energy_eV": {"reaction": "4 CH4(g) + H2O(g) → CH2CHCHCHO* + 6.5 H2(g)", "rev-vdW-DF2": 2.55, "r²SCAN+rVV10": 2.81, "optB88-vdW": 2.51, "RPBE": 4.2, "range": "1.69 eV, 56% of their mean size (0.30 eV without RPBE)", "signs": "agree"}, "in_rev-vdW-DF2": {"bonded": "C to 1 Rh (×4); O to 1 Rh", "bonds_to_the_slab_Å": {"C1–Rh(s)": [2.14], "C4–Rh(s)": [2.37], "C6–Rh(s)": [2.12], "C8–Rh(s)": [2.25], "O10–Rh(s)": [2.02]}, "own_bonds_Å": {"C1–C4": 1.42, "C4–C6": 1.45, "C6–C8": 1.44, "C8–O10": 1.32}, "bader_charge_e": -0.39, "bader_charges_e": {"C1": -0.1, "C4": -0.07, "C6": -0.09, "C8": 0.62, "O10": -1.01}, "work_function_eV": {"clean": 5.15, "with_it": 4.84}, "d_band_centre_of_the_bonded_atoms_when_clean_eV": -1.59, "largest_move_of_a_slab_atom_Å": 0.09, "wavenumbers_cm-1": "61 73 90 218 298 314 409 440 463 472 500 695 829 837 892 902 943 1108 1149 1176 1220 1250 1371 1417 1464 2918 3007 3034 3056 3088", "poses_and_their_eV_above_it_on_the_structures_mesh": [["C to 1 Rh (×4); O to 1 Rh", 0.0], ["C to 1 Rh (×4); O to 1 Rh", 0.02], ["C to 1 Rh (×3); O to 1 Rh", 0.51], ["C to 1 Rh (×4); O to 2 Rh", 0.76]], "structure_Å": "C1 0.00 0.00 2.22; H2 -0.64 -0.83 2.52; H3 -0.32 0.98 2.57; C4 1.39 -0.23 2.05; H5 2.05 0.65 2.02; C6 2.05 -1.51 2.13; H7 1.51 -2.39 2.51; C8 3.46 -1.59 1.90; H9 4.03 -0.64 1.83; O10 4.17 -2.69 2.00; Rh(s) 0.10 0.09 0.08; Rh(s) 2.23 -1.59 0.01; Rh(s) 4.28 -3.33 0.08"}, "run_times": ["a search for a fragment's poses with the learned potential PET-MAD (82 atoms): 543 s on 16 vCPUs (AMD EPYC).", "relaxations with a learned potential, and not DFT (82 atoms): 14 s on one shared H100.", "rev-vdW-DF2 relaxation of a slab, 6 runs (72 to 82 atoms): 34 to 679 s each on 16 vCPUs (AMD EPYC, Intel Xeon).", "rev-vdW-DF2 single point on a slab, with a search for lower electronic states, 3 runs (72 to 82 atoms): 25 to 369 s each on 16 vCPUs (AMD EPYC).", "r²SCAN+rVV10 single point on a slab, with a search for lower electronic states, 2 runs (72 to 82 atoms): 122 to 420 s each on 16 vCPUs (AMD EPYC, Intel Xeon).", "optB88-vdW single point on a slab, with a search for lower electronic states, 2 runs (72 to 82 atoms): 38 to 65 s each on 16 vCPUs (AMD EPYC).", "RPBE single point on a slab, with a search for lower electronic states, 2 runs (72 to 82 atoms): 29 to 144 s each on 16 vCPUs (AMD EPYC, Intel Xeon).", "rev-vdW-DF2 force constants of an adsorbate by finite differences in the DFT code, 2 runs (82 atoms): 553 to 776 s each on 16 vCPUs (AMD EPYC, Intel Xeon)."]}